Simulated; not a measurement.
{"material": "amorphous SiO₂/largely crystalline HfO₂ with an oxide layer of 50% Tl and 50% Y", "family": "dipole layers between amorphous silica and largely crystalline hafnia", "design": {"dopant": "Y", "codopant": "Tl", "share": 50}, "added_cations_1e14_per_cm2": {"Tl": 3.63, "Y": 3.63}, "method": "Learned potentials made this structure. NEP89 quenched the two films, and PET-MAD relaxed them, and then, with every mass set to 25 u, melted the middle of the stack at 5000 K, held it at 3200 K for 4.5 ps, cooled it to 1400 K in 9 ps and then to 100 K, and relaxed it. r²SCAN at 500 eV (PAW, Γ point, dipole correction) then relaxed it for up to 12 steps, towards 0.12 eV/Å. Atoms tagged 0 stayed where the potentials put them, and those tagged 2 moved as one body. The undoped stacks' and crystalline oxides' values were calculated beforehand in the DFT code, with the same PAW files. A threshold shift is the vacuum step of a blank, which is the same stack with a layer of HfO₂, less this stack's.", "check_against_measurements": "This method missed its check: for six elements, differences between mean shifts were 0.32 V off, where 0.25 was allowed and predicting no change gives 0.44. That supports a large change's direction, and not its size. The other quantities are unchecked. No measured shift was compared for Tl. Measured with Y alone, in other stacks: −0.14 V for 0.1 nm of its oxide, and −0.22 V for 0.7 nm (Zheng et al., IEEE Transactions on Electron Devices, 2022).", "limits": "There is no silicon channel, gate metal or fixed charge, and the layer was put at the interface by hand. The potentials have no explicit long-range electrostatics. PET-MAD's energies favour large dipoles more than r²SCAN's do, so it probably exaggerates differences between layers. The slab's free faces can set its gap. The melt's height is fixed by an assumed volume for each oxide, which the added thickness mostly repeats.", "note": "This is one small glass. Its step scatters from glass to glass by 0.6 to 1.2 V, depending on the layer, so only the mean of many is a prediction. A state's shares are as the DFT code divides it among the atoms, and another division would give other shares.", "zero_of_the_shifts": "The blank only adds HfO₂ to HfO₂, which should shift nothing, yet its vacuum step lies 0.26 ± 0.05 V from that of the stack with no layer, for an unknown cause. So the zero of these shifts is unsure by about that much, and those from the blank were mostly more negative than the measured ones.", "threshold_shift_of_all_cells_V": {"mean": -0.823, "standard_error": 0.08, "cells": 124, "mean_from_the_stack_with_no_layer": -0.56}, "r2SCAN": {"vacuum_step_hafnia_less_silica_eV": -1.167, "slab_gap_eV": 4.05, "highest_filled_state_shares": {"O": 0.95, "Si": 0.0, "Hf": 0.05, "Tl": 0.0, "Y": 0.0}, "lowest_empty_state_shares": {"O": 0.39, "Si": 0.0, "Hf": 0.18, "Tl": 0.41, "Y": 0.02}, "threshold_shift_V": -0.523, "largest_force_left_eV_per_angstrom": 0.308, "dopants": {"Tl": {"effective_coordination_number": 5.43, "oxygen_bond_angstrom": 2.819, "share_of_its_oxygens_on_Si": 0.54, "share_of_its_oxygens_on_Hf": 0.5}, "Y": {"effective_coordination_number": 5.44, "oxygen_bond_angstrom": 2.26, "share_of_its_oxygens_on_Si": 0.44, "share_of_its_oxygens_on_Hf": 0.56}}, "Si_O_Si_bridges": 45, "oxygens_on_one_Si": 7, "O_O_bonds": 0}, "structure_from_the_learned_potentials": {"cell_angstrom": [10.5, 10.5, 29.0], "elements": "O O O O O O O O O Si O O Si Si O Si Si Si O O O O O O O Si O O O O O Si O O O O O O O O O O Si Si Si O Si O O O Si O O O Si Si O O Si Si Si O Si O Si Si O O Si O Si Si O Hf O O O O O O O Hf Hf O O O Hf Hf O Hf O O O Hf Hf O Hf O O O Hf O O O O O O Hf O O O O Hf O O Hf O Hf Hf O O O O Hf O Hf O O O O O Hf O Hf Hf O Hf Hf O Hf O Hf O O O O Tl O O Y Tl O Y Tl O Y Y O O Tl", "tags": "1001000100101011101011011101100011011110001100100000001011101111101100002221211212211121211222111111121212112122211111221221121112222212212221221111111111111111", "positions_angstrom": [[2.551, 2.652, 10.118], [7.977, 2.748, 6.839], [0.426, 9.484, 7.421], [6.767, 5.732, 20.016], [2.584, 2.646, 5.711], [4.185, 0.449, 6.172], [9.515, 9.741, 5.234], [1.668, 5.868, 9.815], [2.039, 4.202, 7.738], [7.746, 1.691, 8.034], [0.292, 9.969, 12.291], [6.371, 1.012, 7.578], [2.425, 1.179, 9.462], [0.568, 9.525, 5.795], [7.505, 3.628, 13.828], [5.292, 5.077, 9.672], [1.829, 6.397, 11.337], [9.56, 9.828, 8.209], [6.39, 10.444, 10.358], [1.297, 8.131, 5.297], [8.638, 6.039, 10.148], [3.812, 0.394, 9.774], [8.597, 4.931, 5.597], [8.468, 5.877, 12.952], [7.467, 2.136, 9.608], [3.233, 3.478, 11.32], [0.085, 3.268, 6.209], [9.382, 3.984, 11.84], [5.745, 6.254, 10.708], [8.351, 9.051, 7.454], [9.152, 0.88, 8.039], [5.559, 10.349, 6.83], [3.379, 2.666, 12.716], [0.291, 6.203, 11.939], [2.138, 6.81, 7.473], [1.057, 0.608, 10.114], [9.706, 9.358, 9.745], [6.899, 1.515, 12.439], [2.226, 4.65, 11.894], [9.245, 4.48, 8.181], [2.243, 1.184, 7.864], [7.773, 6.522, 7.548], [9.349, 5.634, 11.538], [4.865, 7.37, 11.523], [9.147, 3.828, 6.673], [1.614, 5.299, 5.415], [7.124, 2.029, 14.004], [8.038, 7.598, 5.212], [1.598, 0.23, 5.462], [6.657, 4.666, 8.808], [1.607, 3.85, 6.219], [4.051, 5.562, 8.731], [10.165, 6.702, 6.577], [6.602, 9.758, 5.691], [7.398, 1.119, 10.902], [1.216, 6.734, 6.138], [1.644, 8.072, 11.189], [5.443, 7.751, 12.965], [5.036, 9.832, 9.634], [2.69, 1.112, 6.294], [8.906, 4.326, 13.392], [3.419, 6.69, 11.977], [10.271, 10.437, 10.832], [4.621, 8.536, 10.461], [1.632, 9.036, 12.484], [8.066, 5.465, 8.729], [4.689, 3.94, 10.705], [3.032, 9.843, 12.693], [8.619, 6.443, 6.176], [5.19, 9.317, 8.062], [2.451, 5.576, 8.486], [8.099, 9.102, 5.842], [5.512, 3.842, 21.971], [4.042, 7.342, 23.358], [2.746, 2.095, 23.733], [0.885, 0.591, 17.707], [5.188, 9.092, 23.784], [8.983, 10.303, 18.962], [1.297, 5.871, 17.633], [8.041, 3.844, 21.781], [7.051, 8.865, 20.18], [6.628, 5.592, 22.262], [1.378, 2.095, 22.258], [4.478, 7.299, 16.66], [1.574, 5.408, 20.152], [6.729, 2.032, 20.174], [1.379, 9.094, 22.256], [3.043, 5.494, 16.678], [10.44, 2.092, 23.785], [7.112, 0.203, 19.324], [3.836, 6.128, 18.932], [2.747, 9.097, 23.731], [2.745, 5.598, 23.732], [4.042, 0.342, 23.361], [0.35, 3.945, 19.096], [9.172, 2.582, 19.02], [3.575, 4.385, 19.86], [5.666, 9.751, 18.193], [7.565, 3.934, 17.386], [9.242, 5.133, 19.503], [8.265, 7.243, 19.632], [2.792, 7.344, 21.774], [1.76, 1.546, 14.938], [5.187, 5.591, 23.784], [3.736, 1.104, 17.192], [7.996, 5.595, 23.737], [2.579, 3.56, 18.433], [8.742, 2.44, 16.939], [0.262, 3.845, 21.972], [0.201, 3.248, 17.142], [0.263, 7.344, 21.971], [10.44, 9.094, 23.784], [9.293, 7.344, 23.364], [5.363, 3.933, 18.974], [1.015, 2.206, 20.116], [7.583, 3.815, 19.568], [1.221, 9.218, 20.16], [3.989, 9.465, 17.258], [4.041, 3.841, 23.362], [8.042, 0.344, 21.779], [10.053, 7.611, 18.886], [7.998, 2.096, 23.738], [8.043, 7.343, 21.779], [1.963, 2.058, 16.875], [5.111, 4.847, 16.551], [6.629, 2.094, 22.264], [7.152, 1.33, 17.525], [8.308, 1.57, 15.029], [7.327, 7.158, 17.845], [2.792, 0.344, 21.775], [5.514, 0.344, 21.972], [9.294, 0.342, 23.362], [0.263, 0.344, 21.968], [1.377, 5.595, 22.258], [5.68, 6.047, 18.01], [5.188, 2.093, 23.788], [6.63, 9.093, 22.261], [0.257, 0.361, 19.548], [5.516, 7.343, 21.97], [9.292, 3.843, 23.365], [7.997, 9.096, 23.736], [1.468, 7.368, 19.182], [2.789, 3.844, 21.777], [10.439, 5.594, 23.786], [2.557, 5.907, 14.837], [4.158, 9.651, 15.305], [9.874, 6.45, 16.178], [2.959, 3.608, 15.874], [2.396, 8.518, 17.889], [5.372, 2.674, 16.976], [7.146, 9.069, 16.081], [10.088, 4.145, 14.45], [3.627, 7.807, 14.254], [0.042, 9.94, 15.207], [8.958, 0.797, 11.19], [3.69, 0.904, 14.011], [1.762, 3.911, 14.009], [1.48, 8.298, 13.923], [5.681, 1.941, 14.759], [5.432, 5.037, 13.629]]}, "structure_after_r2SCAN": {"cell_angstrom": [10.5, 10.5, 29.0], "elements": "O O O O O O O O O Si O O Si Si O Si Si Si O O O O O O O Si O O O O O Si O O O O O O O O O O Si Si Si O Si O O O Si O O O Si Si O O Si Si Si O Si O Si Si O O Si O Si Si O Hf O O O O O O O Hf Hf O O O Hf Hf O Hf O O O Hf Hf O Hf O O O Hf O O O O O O Hf O O O O Hf O O Hf O Hf Hf O O O O Hf O Hf O O O O O Hf O Hf Hf O Hf Hf O Hf O Hf O O O O Tl O O Y Tl O Y Tl O Y Y O O Tl", "tags": "1001000100101011101011011101100011011110001100100000001011101111101100002221211212211121211222111111121212112122211111221221121112222212212221221111111111111111", "positions_angstrom": [[2.529, 2.589, 10.083], [7.977, 2.748, 6.839], [0.426, 9.484, 7.421], [6.524, 5.201, 19.733], [2.584, 2.646, 5.711], [4.185, 0.449, 6.172], [9.515, 9.741, 5.234], [1.619, 5.782, 9.795], [2.039, 4.202, 7.738], [7.746, 1.691, 8.034], [0.222, 9.832, 12.244], [6.371, 1.012, 7.578], [2.422, 1.11, 9.456], [0.568, 9.525, 5.795], [7.378, 3.497, 13.734], [5.285, 5.04, 9.67], [1.803, 6.284, 11.32], [9.56, 9.828, 8.209], [6.431, 10.365, 10.257], [1.297, 8.131, 5.297], [8.639, 6.023, 10.154], [3.814, 0.338, 9.769], [8.597, 4.931, 5.597], [8.42, 5.785, 12.934], [7.455, 2.146, 9.585], [3.24, 3.377, 11.285], [0.085, 3.268, 6.209], [9.316, 3.897, 11.796], [5.736, 6.182, 10.738], [8.351, 9.051, 7.454], [9.152, 0.88, 8.039], [5.559, 10.349, 6.83], [3.357, 2.522, 12.659], [0.279, 6.071, 11.965], [2.138, 6.81, 7.473], [1.054, 0.53, 10.106], [9.669, 9.32, 9.73], [6.785, 1.454, 12.272], [2.232, 4.555, 11.842], [9.245, 4.48, 8.181], [2.243, 1.184, 7.864], [7.773, 6.522, 7.548], [9.323, 5.556, 11.54], [4.857, 7.301, 11.537], [9.147, 3.828, 6.673], [1.614, 5.299, 5.415], [7.014, 1.886, 13.827], [8.038, 7.598, 5.212], [1.598, 0.23, 5.462], [6.657, 4.666, 8.808], [1.607, 3.85, 6.219], [4.051, 5.562, 8.731], [10.165, 6.702, 6.577], [6.602, 9.758, 5.691], [7.387, 1.065, 10.809], [1.216, 6.734, 6.138], [1.581, 7.949, 11.123], [5.382, 7.669, 13.001], [5.031, 9.772, 9.632], [2.69, 1.112, 6.294], [8.781, 4.211, 13.342], [3.388, 6.621, 11.939], [10.244, 10.391, 10.809], [4.653, 8.47, 10.466], [1.62, 8.957, 12.376], [8.066, 5.465, 8.729], [4.682, 3.862, 10.656], [2.962, 9.833, 12.453], [8.619, 6.443, 6.176], [5.19, 9.317, 8.062], [2.451, 5.576, 8.486], [8.099, 9.102, 5.842], [5.3, 3.218, 21.658], [3.831, 6.719, 23.045], [2.535, 1.472, 23.42], [1.434, -0.249, 17.56], [4.977, 8.468, 23.47], [8.92, 10.004, 18.497], [0.91, 5.029, 17.464], [7.83, 3.22, 21.468], [6.974, 8.3, 19.816], [6.417, 4.968, 21.948], [1.166, 1.472, 21.945], [4.446, 6.925, 16.439], [1.367, 4.797, 19.893], [6.521, 1.427, 19.849], [1.168, 8.47, 21.943], [2.744, 5.155, 16.532], [10.228, 1.468, 23.472], [6.94, -0.366, 18.994], [3.538, 5.575, 18.636], [2.536, 8.473, 23.418], [2.534, 4.974, 23.419], [3.83, -0.282, 23.048], [0.12, 3.408, 18.8], [8.918, 2.152, 18.808], [3.382, 3.798, 19.597], [5.134, 9.34, 18.162], [7.309, 3.306, 17.122], [9.017, 4.63, 19.257], [8.117, 6.62, 19.319], [2.581, 6.72, 21.46], [1.588, 1.19, 14.654], [4.975, 4.968, 23.47], [3.671, 0.785, 16.691], [7.785, 4.971, 23.424], [2.371, 2.906, 18.262], [8.495, 1.794, 16.766], [0.05, 3.221, 21.658], [-0.022, 2.403, 16.934], [0.052, 6.721, 21.657], [10.229, 8.47, 23.47], [9.081, 6.72, 23.05], [5.144, 3.387, 18.744], [0.786, 1.562, 19.807], [7.337, 3.283, 19.31], [1.19, 8.564, 19.837], [3.523, 9.165, 17.131], [3.829, 3.218, 23.048], [7.831, -0.28, 21.466], [9.899, 7.102, 18.612], [7.787, 1.472, 23.425], [7.832, 6.719, 21.466], [1.822, 1.603, 16.597], [4.822, 4.43, 16.326], [6.418, 1.47, 21.95], [6.888, 0.663, 17.186], [8.189, 1.289, 14.749], [7.208, 6.568, 17.525], [2.58, -0.28, 21.462], [5.302, -0.28, 21.658], [9.083, -0.281, 23.049], [0.052, -0.28, 21.654], [1.166, 4.972, 21.944], [5.452, 5.664, 17.723], [4.977, 1.469, 23.475], [6.418, 8.47, 21.948], [0.251, -0.278, 19.195], [5.304, 6.719, 21.657], [9.08, 3.219, 23.052], [7.786, 8.472, 23.423], [1.303, 6.721, 18.926], [2.578, 3.22, 21.464], [10.228, 4.97, 23.473], [2.278, 5.636, 14.703], [4.014, 9.282, 15.221], [9.771, 6.319, 15.983], [2.622, 3.297, 15.702], [2.15, 7.514, 17.331], [5.242, 2.266, 16.785], [6.639, 8.585, 15.549], [9.935, 3.977, 14.409], [3.518, 7.433, 14.228], [-0.158, 9.677, 14.942], [8.945, 0.78, 11.156], [3.614, 0.668, 13.94], [1.54, 3.652, 13.834], [1.496, 8.239, 13.829], [5.576, 1.77, 14.562], [5.198, 4.687, 13.668]]}, "run_times": ["melt and quench of 2 cells with the learned potential PET-MAD, 64 runs (160 atoms): 2,143 to 5,660 s each on 4 vCPUs (AMD EPYC, Intel Xeon).", "r²SCAN relaxation, 124 runs (160 atoms): 97 to 1,588 s each on 16 vCPUs (AMD EPYC, Intel Xeon).", "HSE06 single point, 4 runs (160 atoms): 531 to 1,010 s each on 16 vCPUs (AMD EPYC, Intel Xeon)."]}